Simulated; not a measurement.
{"formula": "Ca2MgPd2", "space_group": "Immm", "property": "phonon spectrum", "method": {"name": "harmonic phonons by finite displacements in r²SCAN", "program": "The DFT code for the forces and phonopy 4.13 for the interpolation, with our own scripts for the force constants and sums", "known_error": "In our tests on crystals that r²SCAN makes metals without moments, the entropy at 298 K was typically 2% from the measured one and at worst 13% too low (13 crystals), the highest optical frequency at Γ, without any longitudinal shift, typically 4% and at worst 14% (14), and the zone's boundary wasn't tested."}, "notes": ["The force constants are from frozen waves at 12 distinct wavevectors, on a superlattice that is at least 11 Å across.", "The electrons are smeared by 0.15 eV, which weakens any anomaly that comes from the Fermi surface.", "The sums over the modes are given whether or not the crystal survives to each temperature, and leave out anharmonicity, thermal expansion and the electrons' part.", "The k-points can move a metal's low modes far: in our tests a denser mesh raised one by half in one metal, and made a large imaginary one real in another.", "An instability that the Fermi surface causes between the calculated wavevectors could be missed, as could a weak one to a uniform strain.", "The Debye temperature is that of a Debye spectrum with the same mean frequency, and can lie far from the usual one, which rests on the sound waves.", "The dispersion's lines are in the reciprocal axes of the conventional cell, and run from Γ up to the wave that doubles the primitive cell. A point with * is interpolated, which is least sure for the lowest branches, and can make a real mode imaginary.", "Wavevectors q are in the reciprocal axes of the conventional cell."], "values": {"has_imaginary_modes": false, "highest_frequency_cm-1": 291, "optical_frequencies_at_gamma_cm-1": [95, 113, 119, 121, 123, 139, 166, 182, 198, 204, 253, 277], "frequencies_at_zone_boundary_cm-1": {"q = (0, 0, 1)": [56, 69, 88, 88, 111, 113, 116, 132, 134, 154, 179, 195, 201, 265, 277], "q = (1/2, 1/2, 0)": [63, 68, 79, 91, 101, 116, 119, 131, 143, 153, 181, 190, 212, 238, 285], "q = (1/2, 0, 1/2)": [68, 76, 88, 94, 99, 108, 125, 141, 148, 165, 165, 192, 197, 242, 289], "q = (0, 1/2, 1/2)": [69, 69, 75, 86, 92, 111, 139, 141, 146, 146, 163, 173, 216, 251, 276]}, "dispersion_cm-1": {"(ζ, 0, 0)": {"ζ = 0": [0, 0, 0, 95, 113, 119, 121, 123, 139, 166, 182, 198, 204, 253, 277], "ζ = 1/4*": [44, 47, 77, 94, 108, 109, 110, 127, 151, 162, 177, 193, 204, 246, 280], "ζ = 1/2": [66, 75, 91, 97, 102, 107, 113, 147, 157, 159, 162, 190, 197, 242, 290], "ζ = 3/4*": [65, 77, 82, 88, 108, 118, 124, 131, 147, 163, 170, 192, 196, 255, 287], "ζ = 1": [56, 69, 88, 88, 111, 113, 116, 132, 134, 154, 179, 195, 201, 265, 277]}, "(0, ζ, 0)": {"ζ = 0": [0, 0, 0, 95, 113, 119, 121, 123, 139, 166, 182, 198, 204, 253, 277], "ζ = 1/4*": [28, 35, 60, 93, 107, 116, 123, 135, 141, 159, 165, 193, 209, 252, 277], "ζ = 1/2": [55, 66, 83, 88, 94, 113, 126, 140, 142, 146, 160, 195, 208, 250, 276], "ζ = 3/4*": [67, 72, 78, 87, 102, 117, 124, 126, 135, 151, 172, 200, 204, 257, 276], "ζ = 1": [56, 69, 88, 88, 111, 113, 116, 132, 134, 154, 179, 195, 201, 265, 277]}, "(0, 0, ζ)": {"ζ = 0": [0, 0, 0, 95, 113, 119, 121, 123, 139, 166, 182, 198, 204, 253, 277], "ζ = 1/4*": [19, 23, 37, 94, 113, 121, 124, 128, 137, 164, 182, 185, 211, 254, 277], "ζ = 1/2": [37, 44, 66, 92, 112, 118, 125, 130, 150, 160, 164, 181, 216, 258, 277], "ζ = 3/4*": [50, 61, 82, 89, 111, 115, 121, 127, 145, 155, 176, 179, 212, 263, 277], "ζ = 1": [56, 69, 88, 88, 111, 113, 116, 132, 134, 154, 179, 195, 201, 265, 277]}}, "density_of_states": {"bin_width_cm-1": 20, "percent_of_modes": [0, 1, 4, 10, 13, 12, 13, 12, 8, 7, 6, 0, 6, 3, 4]}, "mean_frequency_cm-1": 144, "mean_frequency_by_element_cm-1": {"Ca": 155, "Mg": 222, "Pd": 94}, "debye_temperature_of_the_mean_frequency_K": 277, "widest_gap_cm-1": 20, "branch_groups": [{"branches": 13, "range_cm-1": [0, 218], "kinetic_energy_percent": {"Pd": 45, "Ca": 45}}, {"branches": 1, "range_cm-1": [238, 265], "kinetic_energy_percent": {"Mg": 84, "Ca": 12}}, {"branches": 1, "range_cm-1": [276, 291], "kinetic_energy_percent": {"Mg": 90}}], "zero_point_energy_meV_per_atom": 26.8, "vibrational_free_energy_meV_per_atom": {"50 K": 26, "100 K": 21, "200 K": -1, "298 K": -34, "600 K": -180, "1000 K": -433}, "vibrational_entropy_J_per_K_mol_atoms": {"50 K": 4.5, "100 K": 13.8, "200 K": 27.9, "298 K": 37.2, "600 K": 54.2, "1000 K": 66.9}, "isochoric_heat_capacity_J_per_K_mol_atoms": {"50 K": 9.0, "100 K": 17.5, "200 K": 22.5, "298 K": 23.8, "600 K": 24.6, "1000 K": 24.8}, "isochoric_specific_heat_at_298_K_J_per_g_K": 0.375, "mean_on_site_force_constant_N_per_m": {"Ca": 60, "Mg": 76, "Pd": 64}, "rms_displacement_along_one_axis_at_298_K_Å": {"Ca": 0.106, "Mg": 0.109, "Pd": 0.108}, "rms_displacement_along_one_axis_at_0_K_Å": {"Ca": 0.055, "Mg": 0.06, "Pd": 0.044}, "rms_displacement_by_axis_at_298_K_Å": {"Ca": {"a": 0.112, "b": 0.106, "c": 0.101}, "Mg": {"a": 0.101, "b": 0.102, "c": 0.122}, "Pd": {"a": 0.1, "b": 0.108, "c": 0.116}}}, "structure": {"cell": {"a": 4.31, "b": 5.911, "c": 8.889}, "sites": [["Ca", "4i", 0, 0, 0.3003], ["Mg", "2b", 0, 0.5, 0.5], ["Pd", "4g", 0, 0.2654, 0]], "relaxed_in": "r²SCAN", "starting_structure": "a calculated one from the Materials Project"}, "ground_state": {"method": "r²SCAN", "program": "dft", "energy_above_hull_meV_per_atom": 0, "magnetic_order": "none"}, "notes_on_the_results": {"notes": ["The zone's boundary is listed only where a wave doubles the cell. The softest mode there has 93% of its kinetic energy on Pd, and moves the atoms mostly along b. Pd moves furthest."]}, "run_times": {"this_property": ["r²SCAN single point, 55 runs: from 18 s (5 atoms, 768 k-points) to 1.7 min (20 atoms, 192 k-points) on 16 vCPUs (AMD EPYC), summing to 43 min.", "phonopy, phonon spectrum and thermal properties from given force constants (5 atoms): 2 s on 4 vCPUs (Intel Xeon).", "phonopy, phonon density of states from given force constants (5 atoms): 1 s on 4 vCPUs (Intel Xeon).", "phonopy, phonon dispersion from given force constants (5 atoms): 1 s on 4 vCPUs (Intel Xeon).", "Together these used 11 vCPU-hours."]}}